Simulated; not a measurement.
{"title": "HF breaking the Ge–Ge dimer bond of (*Ge)₂(*GeH)GeH, with H₂O as the proton's relay, on Ge(100)-(2×1), with one H on each dimer atom", "sort": "cleavage of a dimer bond", "process": "chemical etching, by neutral molecules or atoms in a vacuum, with no ions, light or solvent", "equation": "(*Ge)₂(*GeH)GeH + HF(g) + H₂O(g) → (*Ge)₂GeHF + *GeH₂ + H₂O(g)", "notation": "A star marks an atom that is bound to the rest of the solid, a dot a dangling bond, and (g) one molecule or atom in the gas.", "surface": "Ge(100)-(2×1), with one H on each dimer atom.", "molecules": ["HF, hydrogen fluoride", "H₂O, water"], "series": [{"series": "A molecule breaks one of a surface atom's bonds (the proton's relay: H₂O; the surface: Ge(100)-(2×1), with one H on each dimer atom; the site: 1; the bond: to *GeH (a dimer bond); the atom's end groups: H; the atom's bonds to the solid: 3)", "what_changes": "the etchant", "here": "HF"}, {"series": "A molecule breaks one of a surface atom's bonds (the etchant: HF; the surface: Ge(100)-(2×1), with one H on each dimer atom; the site: 1; the bond: to *GeH (a dimer bond); the atom's end groups: H; the atom's bonds to the solid: 3)", "what_changes": "the proton's relay", "here": "H₂O"}, {"series": "A molecule breaks one of a surface atom's bonds (the etchant: HF; the proton's relay: H₂O; the surface: Ge(100)-(2×1), with one H on each dimer atom; the site: 1; the atom's end groups: H; the atom's bonds to the solid: 3; the kind of bond: one to the solid)", "what_changes": "the bond", "here": "to *GeH (a dimer bond)"}, {"series": "A molecule breaks one of a surface atom's bonds (the etchant: HF; the proton's relay: H₂O; the surface: Ge(100)-(2×1), with one H on each dimer atom; the site: 1; the bond: to *GeH (a dimer bond); the atom's bonds to the solid: 3)", "what_changes": "the atom's end groups", "here": "H"}, {"series": "A molecule breaks one of a surface atom's bonds (the etchant: HF; the proton's relay: H₂O; the atom's end groups: H; the atom's bonds to the solid: 3; the kind of bond: one to the solid)", "what_changes": "the surface and its site, and where an atom has unlike bonds the one that breaks", "here": "Ge(100)-(2×1), with one H on each dimer atom; site 1; (*Ge)₂(*GeH)GeH; bond to *GeH (a dimer bond)"}], "method": {"slab": "The slab was cut from the bulk crystal, with 7 atomic layers and an H-capped back. The lowest 2 layers and their H are held. For this record DFT relaxed all but the 32 held atoms of the slab's 80 (Ge₅₆H₂₄), in a periodic cell of 11.31 by 11.31 Å at 90° (1.28 nm²) that is 25 Å high. The cell's sides and the held atoms' places were set beforehand, with our DFT code, another plane-wave PAW code.", "dft": "Plane-wave PAW DFT in VASP 6.6.1, with a cutoff of 500 eV, a 2×2 mesh of k-points shifted from Γ by 0.5 and 0.5 of a step, Gaussian smearing of 0.01 eV and a dipole correction. Each gas is one molecule in a box, at the same cutoff. The PAW datasets are VASP's F_GW_new, Ge_GW, Ge_d, H_GW and O_GW_new, whose projectors are applied in real space on slabs. Of an element's two, the one with the d shell as valence is for its atoms in the bonds that the search named, those that leave, those bound to N, O or F before the step, and a gas's. Structures were converged on r²SCAN+rVV10's own forces, to 0.03 eV/Å unless a doubt says otherwise, by our optimiser, in which a learned potential only chooses the next point. A few later relaxations took BFGS steps instead. Each energy is then a single point from a fresh start, with its total moment held at a whole number. Where a closed shell on a slab had orbitals that polarise easily, or a narrow gap, a start with opposed moments was tried too, and a triplet if that won, if the gap was narrow or, in r²SCAN+rVV10, if one atom had filled and empty levels close together. A molecule with a small gap was tried at other total moments. Other methods began from r²SCAN+rVV10's moments, and on a slab kept an open shell's total. The lowest state is given, and that search can miss a lower one. The values in HSE06-D3(BJ), rev-vdW-DF2 and RPBE are such single points on r²SCAN+rVV10's structures, and not those methods' own minima or saddles. RPBE has no dispersion term, so can put a state that dispersion binds, as it does a large adsorbed molecule, far too high. Short launches in RPBE start each run, seed its spins, and print the charges of r²SCAN+rVV10's orbitals, which they then hold still. Their energies and forces, of which VASP can warn, aren't used. HSE06's exact exchange is on VASP's coarser grid (PRECFOCK = Fast), which by an estimate puts about 1% of such cases off by 0.02 to 0.05 eV, or over 10% of a small value.", "search": "Paths were searched with the potential PET-MAD (PET-MAD-S 1.6, learned from r²SCAN without spin), with D3(BJ) added. From 1 choice of reacting atoms it relaxed 199 poses with the bonds half made, tried to climb from 28 of them to saddles, and drove the bonds from 16 other starts, and found 12 paths, repeats included. 3 of the lowest paths were then tried in DFT. The record gives one that runs downhill from the gas if there is one, and otherwise the lowest, preferring those without side reactions. Each saddle has a negative curvature in DFT, and was followed down on both sides. A lower path, or another reaction altogether, may exist. Any barrier between the gas and the path's start wasn't searched for in DFT. Beside those counts, a second search from 33 new starts, with another learned potential, offered DFT one further path. The path that is given came from it. The lowest product was also sought by a second search, from new starts. DFT also relaxed an adsorbed form that an earlier search had met on this surface, for this step or another. That gave the adsorbed complex.", "clusters": "A value “on a cluster” is the slab's in HSE06-D3(BJ), plus the named method's less HSE06-D3(BJ)'s on H17FGe9O, which is cut from each structure around the reacting atoms, with H on its 12 cut bonds. A gas is its own cluster. Those runs are PySCF's, all-electron and scalar-relativistic (X2C), with density fitting and no counterpoise correction. The functionals are in x2c-TZVPPall with added diffuse functions, and the VV10 and rVV10 terms are evaluated on densities that were converged without them. Whatever the cluster leaves out, such as most of a molecule's binding by dispersion, stays the hybrid's. As a test of the cut, the change from r²SCAN+rVV10 to HSE06-D3(BJ) in the barrier differs by 0.03 eV between cluster and slab, or 2% of that value. In six steps of deposition, ωB97M-V's values on a cluster lay a mean 0.07 eV (6%) from its values on the whole slab in our DFT code, mostly binding more, and 0.19 eV (25%) for one adsorption.", "zero_point_terms": "They are harmonic, from the vibrations of 13 atoms at and around the reacting bonds, with all the others held. DFT's are from central differences of 0.03 Å, which soften the turning of an X–H, so that a free H₂'s or HF's reads up to about 200i cm⁻¹. "}, "known_errors": ["Where 17 saddles from the same search were set against experiments, mostly for small molecules on silicon and metals, r²SCAN+rVV10's energy from the gas was off by 0.38 eV on average (70% of their mean size), and too low in 16. Against seven measured activation energies of eliminations from silanes, halodisilanes and germanes in the gas, r²SCAN+rVV10 with zero-point terms was off by 0.18 eV on average (8%), and missed our mark on the changes between like reactions (0.28 eV off, or about 100% of their mean size). On those molecules ωB97M-V (7%) and CCSD(T) (5%) met our marks. The highest step of one atom's removal didn't predict the measured activation energies of eight whole etches of Si and SiO₂, and missed our mark. Three of those, all by halogens or their atoms, had a stage for which no path to a stable product was found, and the other five were off by 0.8 eV on average (about 80%). These checks, and any counts of repeated searches, are from calculations in our DFT code, another code. The quickest 26 of 28 steps that were searched afresh in both codes had the same sort of outcome, though in one a search found only a part of the path. Their r²SCAN+rVV10 barriers and other energies differed by a mean 0.018 eV (under 2%), and by at most 0.05 eV but for two reaction energies (0.13 and 0.28 eV), whose searches probably found different products. The other 2 weren't compared.", "In a random 44 steps with a whole barrier, a harder search from another seed moved that by a mean 0.04 eV (3%), and lowered no highest saddle by over 0.05 eV, but in two it found only a barrier 0.3 or 0.5 eV (5 or 48%) higher. Of eight with a partial or stray path, it lowered one by 1.05 eV (75% of those barriers' mean). Of 11 with no barrier, it gave a saddle in one. ", "Energies are electronic ones, extrapolated to no smearing, with no zero-point, thermal or entropy terms and no spin–orbit coupling. They hold for this slab and coverage, and the slab's size wasn't varied for this case."], "reacting_bonds": {"mechanism_searched": "The reacting Ge atom gains F, and the Ge atom from which it parts gains H. The proton goes by way of H₂O, which takes it and gives up one of its own.", "site_and_mechanism": "by a relay", "bonds_to_form": ["Ge49–F81", "O83–H82", "Ge52–H84"], "bonds_to_break": ["F81–H82", "O83–H84", "Ge49–Ge52"]}, "outcome": "One saddle was found on the path.", "values": [{"quantity": "barrier", "definition": "The energy of the saddle less that of the adsorbed complex. The path itself starts 0.16 eV above the latter, and no barrier between those two was calculated.", "eV": {"r²SCAN+rVV10": 1.55, "HSE06-D3(BJ)": 1.58, "rev-vdW-DF2": 1.37, "RPBE": 1.35, "ωB97M-V on a cluster": 1.64}, "agreement": "The slab's 3 methods with dispersion span 0.21 eV, or 14% of r²SCAN+rVV10's value.", "zero_point_term_to_add_eV": {"r²SCAN+rVV10": -0.07}}, {"quantity": "saddle's energy from the gas", "definition": "The energy of the saddle less that of the reactants apart. It's negative where the saddle lies below the gas's level.", "eV": {"r²SCAN+rVV10": 0.7, "HSE06-D3(BJ)": 0.86, "rev-vdW-DF2": 0.63, "RPBE": 1.34, "ωB97M-V on a cluster": 0.91}, "agreement": "The slab's 3 methods with dispersion agree on the sign, and span 0.23 eV, or 33% of r²SCAN+rVV10's value. RPBE, without dispersion, has the same sign as r²SCAN+rVV10.", "zero_point_term_to_add_eV": {"r²SCAN+rVV10": 0.09}}, {"quantity": "reverse barrier", "definition": "The energy of the saddle less that of the path's end.", "eV": {"r²SCAN+rVV10": 1.4, "HSE06-D3(BJ)": 1.4, "rev-vdW-DF2": 1.23, "RPBE": 1.33, "ωB97M-V on a cluster": 1.58}, "agreement": "The slab's 3 methods with dispersion span 0.17 eV, or 12% of r²SCAN+rVV10's value.", "zero_point_term_to_add_eV": {"r²SCAN+rVV10": 0.01}}, {"quantity": "adsorption energy", "definition": "The energy of the adsorbed complex less that of the reactants apart. It's negative where the gas binds, before it reacts. Only places near the reacting sites were searched.", "eV": {"r²SCAN+rVV10": -0.85, "HSE06-D3(BJ)": -0.73, "rev-vdW-DF2": -0.74, "RPBE": -0.01, "ωB97M-V on a cluster": -0.73}, "agreement": "The slab's 3 methods with dispersion agree on the sign, and span 0.12 eV, or 14% of r²SCAN+rVV10's value.", "zero_point_term_to_add_eV": {"r²SCAN+rVV10": 0.16}}, {"quantity": "reaction energy", "definition": "The energy of the products apart less that of the reactants apart. It's negative where the step releases energy. The surface after was relaxed from this path's end, and may not be in its lowest form.", "eV": {"r²SCAN+rVV10": -0.34, "HSE06-D3(BJ)": -0.23, "rev-vdW-DF2": -0.28, "RPBE": 0.0, "ωB97M-V on a cluster": -0.36}, "agreement": "The slab's 3 methods with dispersion agree on the sign, and span 0.11 eV, or 32% of r²SCAN+rVV10's value.", "zero_point_term_to_add_eV": {"r²SCAN+rVV10": 0.01}}, {"quantity": "reaction energy to the lowest product found", "definition": "The same equation's energy, to the lowest product found, which was built from another form of it by exchanging the places of unlike groups on one or two atoms, and relaxed by DFT. No path to that product was calculated. This case's series take this value. Its route or site: by a relay. In it Ge49 is bonded to H73, F81, Ge42 and Ge41; Ge52 is bonded to H76, H84, Ge45 and Ge44; F81 is bonded to Ge49; H84 is bonded to Ge52.", "eV": {"r²SCAN+rVV10": -0.45, "HSE06-D3(BJ)": -0.3, "rev-vdW-DF2": -0.36, "RPBE": 0.0}, "agreement": "The slab's 3 methods with dispersion agree on the sign, and span 0.15 eV, or 33% of r²SCAN+rVV10's value."}, {"quantity": "reaction energy before anything leaves", "definition": "The energy of the path's end less that of the reactants apart.", "eV": {"r²SCAN+rVV10": -0.71, "HSE06-D3(BJ)": -0.54, "rev-vdW-DF2": -0.6, "RPBE": 0.0, "ωB97M-V on a cluster": -0.67}, "agreement": "The slab's 3 methods with dispersion agree on the sign, and span 0.17 eV, or 24% of r²SCAN+rVV10's value.", "zero_point_term_to_add_eV": {"r²SCAN+rVV10": 0.08}}, {"quantity": "desorption energy of what leaves", "definition": "The energy of the products apart less that of the path's end. It includes the surface's relaxation afterwards, and no barrier to it was searched for.", "eV": {"r²SCAN+rVV10": 0.36, "HSE06-D3(BJ)": 0.31, "rev-vdW-DF2": 0.31, "RPBE": 0.0, "ωB97M-V on a cluster": 0.32}, "agreement": "The slab's 3 methods with dispersion agree on the sign, and span 0.05 eV, or 14% of r²SCAN+rVV10's value.", "zero_point_term_to_add_eV": {"r²SCAN+rVV10": -0.07}}], "rate_constants": {"about": "log₁₀ of rates in s⁻¹ over one saddle at one site, by harmonic transition-state theory. Each takes its method's energies, and r²SCAN+rVV10's quantum vibrations of the atoms that the zero-point terms cover, with those under 50 cm⁻¹ raised to that. The spread is that of the methods with dispersion. It isn't the whole error, since tunnelling, other paths, anharmonic motion and the other atoms' entropy are left out. None is given where a barrier is too low for the theory, or from a molecule that the method binds by under 3kT. They haven't been checked against measurements, and aren't rates of growth or etching.", "tables": [{"of": "From the adsorbed complex over the saddle. The molecule can desorb instead, so this doesn't rank gases by how readily they react.", "rates": [{"celsius": 25, "log10_per_second": {"r²SCAN+rVV10": -12.3, "HSE06-D3(BJ)": -13.0, "rev-vdW-DF2": -9.4, "RPBE": null, "ωB97M-V on a cluster": -13.9}, "spread_in_decades": 4.5}, {"celsius": 250, "log10_per_second": {"r²SCAN+rVV10": -1.6, "HSE06-D3(BJ)": -2.0, "rev-vdW-DF2": 0.1, "RPBE": null, "ωB97M-V on a cluster": -2.5}, "spread_in_decades": 2.6}, {"celsius": 600, "log10_per_second": {"r²SCAN+rVV10": 4.0, "HSE06-D3(BJ)": 3.8, "rev-vdW-DF2": 5.1, "RPBE": null, "ωB97M-V on a cluster": 3.5}, "spread_in_decades": 1.6}]}, {"of": "Backwards from the path's end over the saddle. The molecule can desorb instead, so this doesn't rank gases by how readily they react.", "rates": [{"celsius": 25, "log10_per_second": {"r²SCAN+rVV10": -11.9, "HSE06-D3(BJ)": -11.7, "rev-vdW-DF2": -8.9, "RPBE": null, "ωB97M-V on a cluster": -14.9}, "spread_in_decades": 6.0}, {"celsius": 250, "log10_per_second": {"r²SCAN+rVV10": -1.7, "HSE06-D3(BJ)": -1.7, "rev-vdW-DF2": 0.0, "RPBE": null, "ωB97M-V on a cluster": -3.4}, "spread_in_decades": 3.4}, {"celsius": 600, "log10_per_second": {"r²SCAN+rVV10": 3.6, "HSE06-D3(BJ)": 3.7, "rev-vdW-DF2": 4.6, "RPBE": null, "ωB97M-V on a cluster": 2.6}, "spread_in_decades": 2.0}]}]}, "states": {"about": "All of these are r²SCAN+rVV10's, unless a key names another method. An atom's number is its place in the cell, and a bonded neighbour is any atom within about 1.3 times the sum of the covalent radii, which at a saddle can be a mere contact. Energies count from the surface before the step, with any arriving gas far away. An imaginary wavenumber is from DFT's curvature along a direction that the optimiser's model gave, so its size is roughly a lower limit. Stiff vibrations are the harmonic ones above 1300 cm⁻¹, of the atoms around the reacting bonds alone. A slab's gap and edges are those of the whole thin slab at its k-points, surface states and underside included, so they aren't the material's own. Those points omit Γ, so they can overstate even the slab's gap, and serve only to compare states. Where a molecule has no bound empty level, its LUMO is a state of its box. The dipole is the whole cell's, and is positive where its positive end is on top. Bader's charges are left out where their basins were doubtful, and on a slab with covalent bonds between like atoms, where their signs can mislead. Hirshfeld's are on another scale, and are usually several times smaller. ", "in_order": [{"state": "the surface before the step", "is": "a minimum", "lengths_Å": {"Ge49–Ge52": 2.5}, "stiff_vibrations_per_cm": [2048, 2055], "bonded_neighbours_Å": {"Ge49": "H73 1.54, Ge42 2.45, Ge41 2.45, Ge52 2.50", "Ge52": "H76 1.54, Ge44 2.45, Ge45 2.45, Ge49 2.50"}, "hirshfeld_charges_e": {"Ge49": 0.06, "Ge52": 0.06}, "gap_eV": {"r²SCAN+rVV10": 1.38, "HSE06-D3(BJ)": 1.74}, "band_edges_from_the_vacuum_eV": {"r²SCAN+rVV10": {"highest_filled": -4.92, "lowest_empty": -3.54}, "HSE06-D3(BJ)": {"highest_filled": -5.11, "lowest_empty": -3.37}}, "dipole_e_Å": -0.02}, {"state": "the first arriving gas", "is": "a molecule of HF", "lengths_Å": {"F81–H82": 0.92}, "stiff_vibrations_per_cm": [4055], "bonded_neighbours_Å": {"F81": "H82 0.92", "H82": "F81 0.92"}, "hirshfeld_charges_e": {"F81": -0.22, "H82": 0.22}, "homo_lumo_gap_eV": {"r²SCAN+rVV10": 9.72, "HSE06-D3(BJ)": 10.73}}, {"state": "the second arriving gas", "is": "a molecule of H₂O", "lengths_Å": {"O83–H84": 0.96}, "stiff_vibrations_per_cm": [1629, 3778, 3882], "bonded_neighbours_Å": {"O83": "H84 0.96, H85 0.96", "H84": "O83 0.96"}, "hirshfeld_charges_e": {"O83": -0.31, "H84": 0.15}, "homo_lumo_gap_eV": {"r²SCAN+rVV10": 7.19, "HSE06-D3(BJ)": 7.95}}, {"state": "the adsorbed complex", "is": "a minimum off the path, the lowest that was found with the gas whole, which may lie at another site", "energy_eV": -0.85, "lengths_Å": {"O83–H82": 1.53, "F81–H82": 0.97, "O83–H84": 0.97, "F81–Ge54": 2.86, "F81–Ge49": 2.86}, "stiff_vibrations_per_cm": [1625, 2048, 2066, 2997, 3643, 3714], "bonded_neighbours_Å": {"Ge49": "H73 1.54, Ge42 2.45, Ge41 2.45, Ge52 2.48", "Ge54": "H78 1.54, Ge43 2.45, Ge46 2.46, Ge55 2.49", "F81": "H82 0.97", "H82": "F81 0.97", "O83": "H85 0.97, H84 0.97", "H84": "O83 0.97"}, "hirshfeld_charges_e": {"Ge49": 0.07, "Ge54": 0.07, "F81": -0.19, "H82": 0.12, "O83": -0.2, "H84": 0.14}, "gap_eV": {"r²SCAN+rVV10": 1.38, "HSE06-D3(BJ)": 1.74}, "dipole_e_Å": 0.0}, {"state": "the path's start", "is": "a minimum", "energy_eV": -0.69, "lengths_Å": {"Ge49–F81": 3.59, "O83–H82": 1.65, "Ge52–H84": 3.65, "F81–H82": 0.95, "O83–H84": 0.96, "Ge49–Ge52": 2.5}}, {"state": "the saddle", "is": "a saddle", "energy_eV": 0.7, "lengths_Å": {"Ge49–F81": 2.01, "O83–H82": 1.23, "Ge52–H84": 2.58, "F81–H82": 1.12, "O83–H84": 0.98, "Ge49–Ge52": 3.39}, "angles_deg": {"H82–F81–Ge49": 119, "Ge52–Ge49–F81": 72, "F81–H82–O83": 178, "H84–O83–H82": 104, "O83–H84–Ge52": 132, "Ge49–Ge52–H84": 81}, "stiff_vibrations_per_cm": [1375, 1480, 1610, 1858, 1988, 3519, 3577], "bonded_neighbours_Å": {"Ge49": "H73 1.56, F81 2.01, Ge41 2.43, Ge42 2.43", "Ge52": "H76 1.58, Ge45 2.45, Ge44 2.46", "F81": "H82 1.12, Ge49 2.01", "H82": "F81 1.12, O83 1.23", "O83": "H85 0.98, H84 0.98, H82 1.23", "H84": "O83 0.98"}, "hirshfeld_charges_e": {"Ge49": 0.19, "Ge52": -0.07, "F81": -0.15, "H82": 0.12, "O83": -0.13, "H84": 0.16}, "gap_eV": {"r²SCAN+rVV10": 1.42, "HSE06-D3(BJ)": 1.77}, "dipole_e_Å": 0.13}, {"state": "the path's end", "is": "a minimum", "energy_eV": -0.71, "lengths_Å": {"Ge49–F81": 1.79, "O83–H82": 0.97, "Ge52–H84": 1.52, "F81–H82": 1.78, "O83–H84": 2.62, "Ge49–Ge52": 4.42}, "stiff_vibrations_per_cm": [1637, 2038, 2063, 2163, 3626, 3831], "bonded_neighbours_Å": {"Ge49": "H73 1.55, F81 1.79, Ge42 2.43, Ge41 2.44", "Ge52": "H84 1.52, H76 1.54, Ge45 2.43, Ge44 2.44", "F81": "Ge49 1.79", "H82": "O83 0.97", "O83": "H85 0.96, H82 0.97", "H84": "Ge52 1.52"}, "hirshfeld_charges_e": {"Ge49": 0.23, "Ge52": 0.11, "F81": -0.21, "H82": 0.1, "O83": -0.28, "H84": -0.05}, "gap_eV": {"r²SCAN+rVV10": 1.49, "HSE06-D3(BJ)": 1.86}, "dipole_e_Å": -0.04}, {"state": "the surface after the step", "is": "a minimum", "lengths_Å": {"Ge49–F81": 1.77, "Ge52–H84": 1.53, "Ge49–Ge52": 4.38}, "stiff_vibrations_per_cm": [2041, 2061, 2147], "bonded_neighbours_Å": {"Ge49": "H73 1.54, F81 1.77, Ge42 2.44, Ge41 2.44", "Ge52": "H84 1.53, H76 1.54, Ge44 2.43, Ge45 2.44", "F81": "Ge49 1.77", "H84": "Ge52 1.53"}, "hirshfeld_charges_e": {"Ge49": 0.23, "Ge52": 0.11, "F81": -0.24, "H84": -0.05}, "gap_eV": {"r²SCAN+rVV10": 1.49, "HSE06-D3(BJ)": 1.85}, "band_edges_from_the_vacuum_eV": {"r²SCAN+rVV10": {"highest_filled": -5.16, "lowest_empty": -3.67}, "HSE06-D3(BJ)": {"highest_filled": -5.35, "lowest_empty": -3.5}}, "dipole_e_Å": -0.19}, {"state": "the leaving gas", "is": "a molecule of H₂O", "lengths_Å": {"O83–H82": 0.96}, "stiff_vibrations_per_cm": [1636, 3783, 3887], "bonded_neighbours_Å": {"H82": "O83 0.96", "O83": "H82 0.96, H85 0.96"}, "hirshfeld_charges_e": {"H82": 0.15, "O83": -0.31}, "homo_lumo_gap_eV": {"r²SCAN+rVV10": 7.2, "HSE06-D3(BJ)": 7.96}}]}, "structures": {"about": "Positions in Å of the reacting groups and the atoms that hold them, with the vacuum along +z. The minima and saddles are r²SCAN+rVV10's. The slab is periodic in its plane, so two bonded atoms may be printed a cell apart.", "the path's start": "Ge41 4.34 4.17 14.00; Ge42 7.16 6.98 14.03; Ge44 7.01 1.50 14.01; Ge45 9.82 4.32 14.03; Ge49 6.19 5.12 15.29; Ge52 7.96 3.35 15.29; H73 5.77 5.52 16.71; H76 8.35 2.94 16.72; F81 7.42 4.63 18.63; H82 6.75 3.96 18.52; O83 5.62 2.79 18.31; H84 5.87 1.94 17.93; H85 4.76 3.00 17.91", "the saddle": "Ge41 4.27 4.13 13.96; Ge42 7.21 7.04 13.99; Ge44 7.09 1.55 14.07; Ge45 9.79 4.25 14.10; Ge49 5.56 5.76 15.23; Ge52 7.96 3.38 15.46; H73 4.53 6.80 15.77; H76 8.72 2.52 16.55; F81 5.81 5.33 17.18; H82 5.78 4.26 17.51; O83 5.74 3.10 17.91; H84 6.51 2.68 17.49; H85 4.95 2.66 17.54", "the path's end": "Ge41 4.25 4.15 14.05; Ge42 7.15 7.06 13.99; Ge44 7.02 1.46 14.08; Ge45 9.86 4.28 14.02; Ge49 5.47 5.87 15.29; Ge52 8.60 2.75 15.41; H73 4.46 6.87 15.89; H76 9.62 1.73 15.96; F81 6.23 5.24 16.79; H82 5.89 3.62 17.45; O83 5.69 2.68 17.59; H84 7.98 3.48 16.60; H85 5.06 2.66 18.31"}, "run_times": ["search for the step's paths with the learned potential PET-MAD and D3(BJ) (85 atoms): 5,158 s on 16 vCPUs (AMD EPYC).", "starts for a second search with the learned potential PET-MAD and D3(BJ) (85 atoms): 237 s on 8 vCPUs (AMD EPYC).", "searches for saddles and their ends with a learned potential, and not DFT (85 atoms): 140 s on one shared H100.", "single points on a second search's paths with the learned potential PET-MAD and D3(BJ) (85 atoms): 34 s on 4 vCPUs (AMD EPYC).", "search for the lowest product with the learned potential PET-MAD and D3(BJ), 2 runs (82 to 85 atoms): 135 to 157 s each on 16 vCPUs (AMD EPYC, Intel Xeon).", "first guesses at the step's saddles with the learned potential PET-MAD and D3(BJ) (82 atoms): 244 s on 16 vCPUs (AMD EPYC).", "relaxations with a learned potential, and not DFT (82 atoms): 39 s on one shared H100.", "checks of the proposed structures with the learned potential PET-MAD and D3(BJ) (82 atoms): 25 s on 8 vCPUs (AMD EPYC).", "single points of a molecule or a capped cluster in HSE06-D3(BJ), ωB97M-V, r²SCAN+rVV10, in a triple-zeta basis, in PySCF, 2 runs (23 to 25 atoms): 287 to 354 s each on 16 vCPUs (AMD EPYC, Intel Xeon).", "single points of a molecule or a capped cluster in HSE06-D3(BJ), ωB97M-V, r²SCAN+rVV10, in a triple-zeta basis, in PySCF, 3 runs (2 to 3 atoms): 9 to 12 s each on 8 vCPUs (AMD EPYC).", "single points of a molecule or a capped cluster in HSE06-D3(BJ), ωB97M-V, r²SCAN+rVV10, in a triple-zeta basis, in PySCF, 3 runs (28 atoms): 279 to 307 s each on 32 vCPUs (AMD EPYC, Intel Xeon)."]}